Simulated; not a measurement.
{"formula": "PbCo2(HPO4)(PO4)(OH)·H2O", "space_group": "P2_1/m", "property": "magnetic ordering temperature, exchange couplings and magnons", "method": {"name": "r²SCAN+U (U = 2.3 eV on Co) fit to collinear orders' energies, with a classical Monte Carlo", "program": "The DFT code and UppASD 6.0.2", "known_error": "On oxides and fluorides with a U it was mostly too low, and came within a quarter of the measured ordering temperature for 7 of 9 in our first test but only 1 of 11 in a second, where it gave 0.1 to 2 times the measured one, and it was far too high for a ferromagnetic iodide."}, "notes": ["These values belong to the calculated collinear order, which may well not be the real one, and another order would have others.", "The couplings are from the energies of collinear orders, with the relaxed crystal held. 15 runs were made, in cells of up to 76 atoms. The k-meshes have 18 to 30 points.", "The model leaves out anisotropy, which can hold a collinear order against a small gain.", "The Curie–Weiss temperature is much rougher than an ordering temperature, and can have the wrong sign where couplings compete.", "A coupling's neighbours are the number of such pairs that an atom of its first site has, on average.", "With the same couplings, quantum spins S would have mean-field and Curie–Weiss temperatures (S + 1)/S times as large as these classical ones.", "With a U the couplings and magnons may still be too strong. Classical spins order too low, which can hide that in the temperature.", "An element's sites are numbered as they come in the structure.", "The values leave out spin–orbit coupling.", "The remaining notes are on the crystal's structure and ground state.", "In our tests on oxides, the gap in r²SCAN with a U missed measured ones by 0.5 eV on average, and was about as often too wide as too narrow.", "r²SCAN+U can choose the wrong magnetic order, or give one to a crystal that really has none."], "caution": "Some of these results are doubtful; see the notes after them.", "structure": {"cell": {"a": 7.45, "b": 6.302, "c": 8.927, "beta": 114.03}, "sites": [["Pb", "2e", 0.4905, 0.25, 0.2651], ["Co", "2a", 0, 0, 0], ["Co", "2c", 0, 0, 0.5], ["H", "2e", 0.0521, 0.25, 0.2849], ["H", "2e", 0.2531, 0.25, 0.4623], ["H", "2e", 0.589, 0.25, 0.8825], ["H", "2e", 0.8075, 0.25, 0.1087], ["P", "2e", 0.2741, 0.25, 0.8248], ["P", "2e", 0.7106, 0.25, 0.6614], ["O", "2e", 0.1078, 0.25, 0.4123], ["O", "2e", 0.1793, 0.25, 0.9485], ["O", "2e", 0.4961, 0.25, 0.5347], ["O", "2e", 0.5052, 0.25, 0.9424], ["O", "2e", 0.842, 0.25, 0.5634], ["O", "2e", 0.9361, 0.25, 0.1075], ["O", "4f", 0.2341, 0.0472, 0.7229], ["O", "4f", 0.2509, 0.5525, 0.2265]], "relaxed_in": "r²SCAN+U (U = 2.3 eV on Co)", "starting_structure": "a measured one from the Crystallography Open Database"}, "values": {"curie_temperature_K": null, "mean_field_temperature_K": null, "curie_weiss_temperature_K": -5.5, "model_keeps_the_order": false, "magnon_bandwidth_meV": null, "mean_spins_with_what_they_induce_μB": {"Co1": 3.0, "Co2": 3.0}, "chief_couplings": [{"pair": "Co1–Co1", "distance_Å": 3.15, "neighbours": 2, "spins": "opposed", "J_meV": -1.53}, {"pair": "Co1–Co1", "distance_Å": 6.3, "neighbours": 2, "spins": "parallel", "J_meV": -0.01}, {"pair": "Co2–Co2", "distance_Å": 3.15, "neighbours": 2, "spins": "parallel", "J_meV": 1.36}, {"pair": "Co2–Co2", "distance_Å": 6.3, "neighbours": 2, "spins": "parallel", "J_meV": -0.03}, {"pair": "Co1–Co2", "distance_Å": 4.46, "neighbours": 2, "spins": "half opposed", "J_meV": -0.07}, {"pair": "Co1–Co2", "distance_Å": 5.46, "neighbours": 2, "spins": "half opposed", "J_meV": -0.54}, {"pair": "Co1–Co2", "distance_Å": 5.46, "neighbours": 2, "spins": "half opposed", "J_meV": 0.01}, {"pair": "Co1–Co2", "distance_Å": 6.95, "neighbours": 2, "spins": "half opposed", "J_meV": -0.01}]}, "ground_state": {"method": "r²SCAN+U", "program": "dft", "energy_above_hull_meV_per_atom": 0, "magnetic_order": "ferrimagnetic", "kind_of_order_is_decided_in_this_method": false}, "notes_on_the_results": {"notes": ["They are fitted to E = −Σ J e·e over pairs of unit vectors, so a positive J favours parallel spins. There are 8 couplings, out to 7.0 Å, which take in those of longer bonds. The fit misses the energies by 0.00 meV per spin, where those energies span 2.2 meV per spin.", "All of one atom's couplings add up to: Co1 +3.03, Co2 +2.66 meV. In such a sum each counts as positive where it favours this order. In the model, parallel spins lie 2.1 meV per spin above this order, with the structure held.", "Cooled in UppASD, the model ends in a spiral or canted state, 0.11 meV per spin below this order. That gain is 7.0% of the cooled state's energy. In that state the Co1–Co2 pairs at 5.46 Å that are opposed in this order have a mean cosine of 0.00, and the Co1–Co2 pairs at 5.46 Å that are parallel in this order have a mean cosine of 0.00.", "In a classical Monte Carlo (UppASD) the cooled state orders at 1.5 K, against 12 K in mean field. Since that state isn't the collinear order that was calculated, neither of its temperatures is given as a value. In one direction its order has next to no stiffness, since its layers or chains are hardly coupled or since couplings cancel, and a lone layer or chain of such spins never quite orders. So the Monte Carlo's figure is only an estimate: the temperature at which the order spreads across the finite sample that was simulated, or across one of its layers. Whether and where the real crystal orders would depend on its anisotropy and on quantum fluctuations, which are left out. In a ferrimagnet the Curie–Weiss temperature describes only the susceptibility far above the transition, and says little about the transition itself.", "The remaining notes are on the crystal's structure and ground state.", "The magnetic order is undecided, since the lowest states are too close to rank with confidence."]}, "run_times": {"this_property": ["r²SCAN+U single point, 15 runs (spin-polarised): from 16 s (38 atoms, 30 k-points) to 1.7 min (76 atoms, 18 k-points) on 16 vCPUs (AMD EPYC), summing to 9.9 min.", "UppASD, classical Heisenberg Monte Carlo temperature scan with the model's ground state (4 spins and 24 couplings per cell, supercells of some thousands of spins): 74 s on 16 vCPUs (Intel Xeon).", "Together these used 3.0 vCPU-hours."]}}